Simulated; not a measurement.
{"formula": "CdZnGe2P4", "space_group": "I-4", "property": "electronic permittivity and Born charges", "method": {"name": "HSE06 perturbation theory, with the ions held, on the structure from r²SCAN", "program": "dft", "known_error": "In our tests of HSE06 on 19 crystals without moments, the electronic permittivity was typically 2% from the measured one, and at worst 35% too low."}, "notes": ["Those differ slightly, which adds to the error of any difference between the runs, and can by itself fail a check.", "The structure's stability wasn't tested in HSE06.", "The remaining notes are on the crystal's structure and ground state.", "The gap in r²SCAN is typically 20 to 30% too narrow, by our tests."], "caution": "Some of these results are doubtful; see the notes after them.", "structure": {"cell": {"a": 5.594, "c": 10.817}, "sites": [["Cd", "2a", 0, 0, 0], ["Zn", "2c", 0, 0.5, 0.25], ["Ge", "2b", 0, 0, 0.5], ["Ge", "2d", 0, 0.5, 0.75], ["P", "8g", 0.2311, 0.2379, 0.6302]], "relaxed_in": "r²SCAN", "starting_structure": "a calculated one from the Open Quantum Materials Database"}, "values": {"electronic_permittivity": null, "refractive_index": null, "principal_refractive_indices": null, "birefringence": null, "reflectance_below_the_gap": null, "electronic_polarisability_Å3_per_formula_unit": null, "electronic_permittivity_tensor": null, "born_charges_e": null}, "ground_state": {"method": "r²SCAN", "program": "dft", "energy_above_hull_meV_per_atom": 12, "magnetic_order": "none"}, "notes_on_the_results": {"notes": ["The numbers that follow are only as calculated, and are too unsure to count as results. The response to a field didn't converge with the k-points of our usual mesh, nor with those of a finer one.", "Electronic permittivity ε∞, with the ions held: 9.66 in the plane of a and b and 9.86 along c, with a mean of 9.73. Well below the gap and above the vibrations, the mean gives a refractive index of 3.119, and the birefringence is 0.031, with the higher index for a field along c.", "Born charges in e, as means over directions: Cd +1.80, Zn +1.83 (principal values +1.50, +2.00 and +2.00), Ge1 +2.15 (principal values +2.02, +2.02 and +2.41), Ge2 +2.26, P −2.01.", "Where the gap without exact exchange is narrow or closed, as it is here, HSE06's electronic permittivity can be far off."]}, "run_times": {"this_property": ["HSE06 single point (8 atoms, 4×4×4 k-mesh): 27 s on 16 vCPUs (Intel Xeon).", "HSE06 DFPT permittivity and Born charges with their ground state (8 atoms, 4×4×4 k-mesh): 8.7 min on 16 vCPUs (AMD EPYC).", "HSE06 DFPT permittivity and Born charges with their ground state (8 atoms, 245 k-points): 24 min on 32 vCPUs (AMD EPYC).", "r²SCAN DFPT permittivity and Born charges with their ground state (8 atoms, 4×4×4 k-mesh): 80 s on 4 vCPUs (AMD EPYC).", "r²SCAN DFPT permittivity and Born charges with their ground state, 2 runs (8 atoms): 18 s (245 k-points) and 1.7 min (128 k-points, 9×9×9 k-mesh for the density and further k-points of its own for the field's response) on 16 vCPUs.", "Together these used 16 vCPU-hours."]}}